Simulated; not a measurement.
{"formula": "Sc2Ru3Al", "space_group": "P6_3/mmc", "property": "Mössbauer parameters", "of": {"nucleus": "99Ru"}, "method": {"name": "r²SCAN", "program": "dft", "known_error": "In our tests its isomer shifts missed 11 measured ones by 0.06 mm/s on average, of a range of 1.9."}, "notes": ["The parameters are for atoms at rest. Velocities are for the γ ray of 89.4 keV. The coupling is eQVzz, for the excited level's tabulated quadrupole moment Q of +231 mb (Stone, IAEA, INDC(NDS)-0833, 2021).", "The hyperfine field rests on the calculated magnetic order, leaves out its orbital and dipolar parts, which can be as large, and isn't given as a value. In our tests on two oxides, with parallel spins, it was 0.9 and 2.9 times the measured one.", "The isomer shift is against Ru metal, from the density at the nucleus by a straight line that is fitted to the measured shifts of 11 sites. Four of those are complex ions, which we calculated in salts of our own choice. We haven't compared this nucleus's calculated couplings with measured ones.", "The gradients are those of the magnetic state, whose order, uneven filling of the orbitals or slight distortion can give a site a gradient or an asymmetry that the structure's symmetry forbids.", "The remaining notes are on the crystal's structure and ground state.", "r²SCAN can give a metal moments that are too large, or that the real one lacks, and can choose the wrong order."], "caution": "The crystal's structure or ground state is in some doubt; see the notes after the results.", "structure": {"cell": {"a": 5.275, "c": 8.156}, "sites": [["Sc", "4f", "1/3", "2/3", 0.0658], ["Ru", "6h", 0.8281, 0.6562, 0.25], ["Al", "2a", 0, 0, 0]], "relaxed_in": "r²SCAN", "starting_structure": "a guess, made by putting other elements into a known structure and scaling its cell"}, "values": {"sites": {"Ru": {"isomer_shift_mm_per_s": 0.08, "quadrupole_coupling_mm_per_s": -0.51, "Vzz_1e21_V_per_m2": -6.59, "asymmetry": 0.78, "Vzz_axis": "at right angles to c", "contact_hyperfine_field_T": null}}}, "ground_state": {"method": "r²SCAN", "program": "dft", "energy_above_hull_meV_per_atom": 77, "magnetic_order": "ferromagnetic"}, "notes_on_the_results": {"notes": ["At Ru the calculation gives a contact hyperfine field of −18.5 T, counted as positive along the crystal's net spin moment.", "By Löwdin's projections, Ru's d orbitals hold 7.39 electrons, and dxy + dx²−y² − (dxz + dyz)/2 − dz² is +0.21, with z along the axis of Vzz. These counts move charge from anions to cations, so they compare only between sites with like neighbours, and to about 0.03 electron. A positive imbalance makes Vzz more positive, but uneven p orbitals, which aren't counted, often outweigh it.", "The remaining notes are on the crystal's structure and ground state.", "The ground state leaves out spin–orbit coupling, which is strong on Ru, and can change or remove the moments, and with them the order and any gap."]}, "run_times": {"this_property": ["r²SCAN single point with electric field gradients, 2 runs (12 atoms, spin-polarised): 17 s (600 k-points) and 49 s (1,152 k-points) on 16 vCPUs (Intel Xeon).", "r²SCAN single point (12 atoms, 600 k-points, spin-polarised): 26 s on 16 vCPUs (Intel Xeon).", "Together these used 25 vCPU-minutes."]}}